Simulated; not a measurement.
{"formula": "CuMn2O4", "space_group": "I4_1/amd", "property": "surface energy and work function", "of": {"face": "(1 1 0)", "termination": "half a plane of Cu, with 2 O at 0.94 Å beneath it as cut"}, "method": {"name": "r²SCAN on a slab", "program": "dft", "known_error": "In our r²SCAN tests on four faces of Fe and Ni, work functions were 0.25 to 1.0 eV too low, and Fe's mean surface energy matched measurement; other magnets' are untested."}, "notes": ["The slab was started in the crystal's magnetic order, and no other was tried at the face.", "The surface stress is rough: in our test on one face of a metal, it went from 0.8 to 1.9 N/m with the mesh and the thickness.", "The moments are sizes, for each element's outermost atoms, however deep those lie. Each is within a sphere whose radius is about 0.4 of its atom's shortest bond, so a change in that bond at the face changes the value by that alone.", "The cut leaves half of one plane on each side, and a face that ends in a whole plane can have very different values.", "The cut breaks 11.8 Mn–O (2.01 Å) and 5.9 Cu–O (1.99 Å) bonds per nm², for the two new faces together.", "The slab's atoms weren't shaken in DFT, so any distortion that orders the orbitals at the face may have been missed. In our tests with a U on six faces whose ions have a choice of orbitals, shaking lowered two surface energies, by 12 and 23%.", "The slab is bare and stoichiometric. A learned potential (PET-OMat) chose its cut and starting positions, from which r²SCAN relaxed it. A reconstruction may have been missed, and no other thickness was tried.", "The remaining notes are on the crystal's structure and ground state.", "r²SCAN binds monovalent Cu in oxides too weakly against divalent Cu and the metal, by about 0.1 eV for each Cu atom in our test against measurement. So it makes Cu₂O unstable against CuO and Cu, though the real one is stable.", "Without a U, r²SCAN can turn an insulating oxide or halide with moments into a metal.", "r²SCAN can give a metal moments that are too large, or that the real one lacks, and can choose the wrong order."], "caution": "Some of these results are doubtful; see the notes after them.", "structure": {"origin_choice": 2, "cell": {"a": 5.987, "c": 7.997}, "sites": [["Cu", "4a", 0, 0.75, 0.125], ["Mn", "8d", 0, 0, 0.5], ["O", "16h", 0, 0.0272, 0.262]], "relaxed_in": "r²SCAN", "starting_structure": "a calculated one from the Materials Project", "slab": {"atoms": 84, "thickness_A": 12.7, "surface_cell": {"a": 8.0, "b": 8.47, "gamma": 90.0}}}, "values": {"surface_energy_J_per_m2": 0.56, "work_function_eV": 4.93, "tensile_surface_stress_averaged_over_directions_N_per_m": 1.3, "outer_atoms_move_out_from_slab_middle_A": {"Cu": -0.73}, "moment_within_spheres_of_topmost_atoms_μB": {"Mn": 3.13}, "their_moment_within_spheres_in_the_crystal_μB": {"Mn": 2.98}}, "ground_state": {"method": "r²SCAN", "program": "dft", "energy_above_hull_meV_per_atom": 28, "magnetic_order": "antiferromagnetic"}, "notes_on_the_results": {"notes": ["The slab has a gap of 0.12 eV, at whose middle the Fermi level is taken.", "In r²SCAN+U (U = 1.7 eV on Mn) the crystal is a metal. Here it's relaxed and cut without the U, which our slabs keep only for closed shells, or for magnets with a clear gap. The slab's d or f electrons may still have settled in other orbitals than the crystal's, which isn't checked directly.", "Another cut of this face gives 0.62 J/m², as the mean of its two sides.", "The remaining notes are on the crystal's structure and ground state.", "The crystal's relaxation began in space group Fd-3m with 14 atoms in the primitive cell, and didn't keep that symmetry.", "Another structure of this formula, one from the Materials Project in space group Imma, lies 15 meV per atom below the crystal.", "Against the structure on which the magnetic orders were first compared, the lowest one's relaxation strains the crystal by up to 4.2%."]}, "run_times": {"this_property": ["The learned potential PET-OMat, first guess at the structure, which DFT may not use (14 atoms): 11 s on 4 vCPUs (AMD EPYC).", "The learned potential PET-OMat, screening and relaxations of candidate slabs, 4 runs: from 92 s (at most 134 atoms, 1 face) to 6.1 min (at most 96 atoms, 12 faces) on 16 vCPUs (AMD EPYC), summing to 15 min.", "r²SCAN relaxation in a fixed cell, 7 runs (spin-polarised, cell with vacuum): from 1.8 min (42 atoms, 49 k-points, 6 steps) to 10 min (84 atoms, 28 k-points, 12 steps) on 16 vCPUs (AMD EPYC), summing to 48 min.", "r²SCAN single point, 14 runs (spin-polarised): from 46 s (14 atoms, 1,400 k-points) to 9.3 min (84 atoms, 50 k-points, cell with vacuum) on 16 vCPUs (AMD EPYC), summing to 61 min.", "r²SCAN single point with band energies, 2 runs (84 atoms, spin-polarised, cell with vacuum): 7.9 min (49 k-points, bands at 16 k-points) and 8.1 min (60 k-points, bands at 22 k-points) on 16 vCPUs (AMD EPYC).", "Together these used 37 vCPU-hours.", "These runs were for 7 cuts of its faces together."]}}